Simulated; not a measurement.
{"formula": "Y2CoZn", "space_group": "P4/mmm", "property": "plasma frequency and Fermi velocity", "method": {"name": "r²SCAN", "program": "The DFT code and BoltzTraP2 26.3.1", "known_error": "In our tests on 28 metals, its plasma frequencies missed the measured ones by 13% in the median and were mostly too high, most of all in the magnets Fe and FeSn, at 1.7 and 2.6 times the measured."}, "notes": ["BoltzTraP2 interpolated the bands from 330 irreducible k-points. The sums over the Fermi surface are at 300 K, without spin–orbit coupling. The plasma frequency is Drude's, unscreened. All electrons are taken to have one mean free path λ, which isn't calculated. Correlations that make electrons heavier are left out.", "These are the figures of the magnetic order that is given, and can change much with that order.", "The remaining notes are on the crystal's structure and ground state.", "r²SCAN can give a metal moments that are too large, or that the real one lacks, and can choose the wrong order."], "structure": {"cell": {"a": 3.458, "c": 7.081}, "sites": [["Y", "2g", 0, 0, 0.2331], ["Co", "1c", 0.5, 0.5, 0], ["Zn", "1d", 0.5, 0.5, 0.5]], "relaxed_in": "r²SCAN", "starting_structure": "a calculated one from the Alexandria database"}, "values": {"plasma_frequency_eV": 3.69, "rms_fermi_velocity_1e5_m_per_s": 4.45, "resistivity_times_mean_free_path_1e-16_ohm_m2": 16.7, "lowest_plasma_frequency_eV": 2.39, "highest_plasma_frequency_eV": 4.19, "resistivity_times_mean_free_path_along_best_axis_1e-16_ohm_m2": 13.1, "resistivity_times_mean_free_path_along_worst_axis_1e-16_ohm_m2": 36.9}, "ground_state": {"method": "r²SCAN", "program": "dft", "energy_above_hull_meV_per_atom": 0, "magnetic_order": "antiferromagnetic"}, "notes_on_the_results": {"notes": ["The plasma frequency is 4.19 eV in the ab plane and 2.39 along c, with a root mean square of 3.69. On their own k-mesh, these sums have 0.56 states per eV and atom at the Fermi level.", "The resistivity times λ is 13.1 × 10⁻¹⁶ Ω m² in the ab plane and 36.9 along c, with a harmonic mean of 16.7."]}, "run_times": {"this_property": ["r²SCAN single point with band energies, 5 runs (8 atoms, 1,200 k-points, spin-polarised): from 16 s (bands at 128 k-points) to 23 s (bands at 320 k-points) on 16 vCPUs (AMD EPYC), summing to 96 s.", "BoltzTraP2, band interpolation and Boltzmann transport, 3 runs (8 atoms, 10 bands): from 5 s (63 irreducible k-points) to 6 s (128 irreducible k-points) on 4 vCPUs (AMD EPYC), summing to 16 s.", "Together these used 27 vCPU-minutes."]}}